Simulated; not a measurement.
{"formula": "La2ScTe2S2", "space_group": "I4/mmm", "property": "optical response and colour of a metal", "method": {"name": "r²SCAN+rVV10", "program": "dft", "known_error": "In our tests on 21 metals, its reflectance near 633 nm missed the measured one by 4 percentage points in the median, but by 19 to 28 in copper, TiN and AuAl₂, and in an earlier test by 38 in VN."}, "notes": ["The spectrum is that of independent particles, without local fields or spin–orbit coupling. The free electrons' damping isn't calculated, but taken as 0.1 eV. The transitions between bands are smeared by 0.1 eV, and their lifetimes, which would smooth peaks and dips, are left out.", "A reflectance is a flat surface's at normal incidence, and the colour is that of its mirror reflection in daylight. They and ε are means over polarisations. The film is free-standing and has that mean ε, and the sunlight is AM1.5G. The sphere is far smaller than the wavelength, and a value for a range is a mean over photon energy.", "r²SCAN+rVV10 misplaces the f levels of La, so the transitions from or to them are unreliable.", "The lowest plasmon is taken as the first energy at which ε₁ rises through zero with an ε₂ under 2, or under 5 if that zero is sharp. The strongest peak of energy loss can lie far higher. Over 8 eV ε₁ often grazes zero, so the plasmon can be many eV wide, and another zero could have counted. Its energy hasn't been tested against measurement."], "values": {"unscreened_plasma_energy_of_free_electrons_eV": 2.54, "least_unscreened_plasma_energy_over_polarisations_eV": 2.31, "polarisation_of_plasmon_and_onset": "across c", "lowest_plasmon_eV": 15.58, "interband_onset_eV": null, "reflectance_percent": {"450 nm": 35, "550 nm": 30, "633 nm": 25, "650 nm": 24}, "permittivity_at_633_nm": {"ε1": 9.0, "ε2": 1.8}, "interband_ε2": {"0.5 eV": 9.2, "0.75 eV": 3.1, "1 eV": 2.6, "1.25 eV": 3.0, "1.5 eV": 1.7, "2 eV": 1.9, "3 eV": 9.3, "5 eV": 10}, "colour_CIELAB": {"L*": 61, "a*": -1, "b*": -8, "C*": 8}, "sunlight_absorbed_by_an_opaque_piece_percent": 70, "daylight_through_a_10_nm_film_percent": 61, "width_of_hyperbolic_range_eV": 0.0, "absorption_of_a_small_sphere_in_water_um2_per_um3": {"400 to 700 nm": 5.4, "700 to 1350 nm": 6.9}, "mean_interband_ε2_from_800_to_2500_nm": 3.1}, "structure": {"cell": {"a": 4.82, "c": 16.365}, "sites": [["La", "4e", 0, 0, 0.3781], ["Sc", "2a", 0, 0, 0], ["Te", "4e", 0, 0, 0.1795], ["S", "4c", 0, 0.5, 0]], "relaxed_in": "r²SCAN+rVV10", "starting_structure": "a calculated one from the Alexandria database"}, "ground_state": {"method": "r²SCAN+rVV10", "program": "dft", "energy_above_hull_meV_per_atom": 86, "magnetic_order": "none"}, "notes_on_the_results": {"notes": ["The free electrons' plasma energy is 2.54 eV (2.7 across c and 2.3 along c). The plasmon is given for light polarised across c, where the crystal conducts best. That polarisation's ε₁ first rises through zero at 0.99 eV, but with an ε₂ of 3.2 that is too damped to count as a plasmon. With such a loss a zero counts only if its width is under a fifth of its energy, and this one's width is 0.26 eV, which depends on the assumed damping. The lowest zero that is sharp, or has little loss, is the plasmon at 15.58 eV. By axis, the lowest plasmons are: none under 8 eV (a zero at 0.99 eV is too damped) across c and 0.81 eV along c.", "Up to 8 eV, the mean ε₂ of the transitions between bands has local peaks of 3.3 at 1.2 eV and 13 at 4.4 eV. For light polarised across c, the ε₂ of the transitions between bands is already over 1 at 0.3 eV, the lowest energy that is looked at, so no onset is given. A clear window, in which it stays under 1 just above the plasmon, is looked for only where the plasmon lies under 5 eV.", "At 633 nm, depending on the polarisation, it reflects 23% across c and 31% along c, a contrast of 8 points.", "Between 0.5 and 5 eV, a small sphere of it in water absorbs with its most prominent peak at 0.88 eV, where its cross-section for each volume is 22 μm² per μm³ and ε is −3.5 + 3.1i for the polarisation that absorbs most. By 5 eV that cross-section has risen further, to 46. The sphere's plasmon needs ε₁ near −3.5 and a small ε₂.", "From 0.81 eV to 0.98 eV, ε₁ is negative for one polarisation and positive for another, and that is the widest of several such stretches. But to count as hyperbolic it has to be larger in size than ε₂ in both, and no such range is 0.05 eV wide. Within that stretch it comes nearest at 0.89 eV, where ε is −3.1 + 3.1i across c and 2.3 + 2.3i along c."]}, "run_times": {"this_property": ["r²SCAN+rVV10 single point with independent-particle optics (7 atoms, 392 k-points, 196-point k-mesh for the optics, 123 bands, k·p interpolation between the k-points): 88 s on 4 vCPUs (Intel Xeon)."]}}